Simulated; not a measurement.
{"formula": "TeSe5", "space_group": "C2", "property": "spontaneous polarisation and its reversal", "method": {"name": "r²SCAN+rVV10, by the Berry phase along a path from a relaxed non-polar structure, at 0 K", "program": "The DFT code, with our own scripts for that structure, the path, the branch and the barrier", "known_error": "In our tests on 22 ferroelectric phases, the polarisation at 0 K was typically 28% from the one measured at finite temperature and usually too high, by half or more in all five with barriers under 5 meV per atom. At worst it was 6.6 times the measured one in SrBi₂Ta₂O₉ and 3.5 times in Sn₂P₂S₆, or 1.9 and 2.3 times other published values, which we took up only after seeing those misses. No measurement tests the barrier or the field."}, "notes": ["The polarisation by this route is the change from the reference, a non-polar structure halfway to the reversed crystal, on the one branch that the Berry phase follows over 6 points of a path from there to the crystal, which are interpolated and not relaxed. It is the charge that this route carries, and one that moves other atoms, or turns whole molecules, can give another size or the opposite sign.", "The reference was relaxed with its symmetry held, and is given with its own axes, origin and order of sites.", "The shifts of the crystal's sites run from the reference to the crystal, and are measured from the mean of the Se atoms.", "The reference is the top of the path. Another route could be easier.", "The ideal field comes from the path's steepest slope of the energy against the polarisation, with the whole crystal turning over at once. Real crystals switch at far lower fields, by moving the walls between domains, if they don't break down first.", "The values leave out spin–orbit coupling.", "The remaining notes are on the crystal's structure and ground state.", "Without spin–orbit coupling, a narrow gap in r²SCAN+rVV10 of a compound of Sb, Te, Hg or Tl can be too wide as well as too narrow."], "structure": {"cell": {"a": 7.541, "b": 4.278, "c": 10.382, "beta": 90.66}, "sites": [["Te", "2a", 0, 0, 0], ["Se", "2b", 0, 0.9516, 0.5], ["Se", "4c", 0.1146, 0.6126, 0.3391], ["Se", "4c", 0.1149, 0.6164, 0.824]], "relaxed_in": "r²SCAN+rVV10", "starting_structure": "a calculated one, made by putting other elements into a structure from the Materials Project or the Crystallography Open Database and relaxing it with the learned potential PET-OMat"}, "values": {"spontaneous_polarisation_μC_per_cm2": null, "switching_barrier_upper_bound_meV_per_atom": 58.0, "polar_well_depth_upper_bound_meV_per_atom": 58.0, "ideal_switching_field_upper_bound_MV_per_cm": 7.8, "polarisation_by_this_route_μC_per_cm2": 74.9, "its_components_along_the_axes_μC_per_cm2": {"b": -74.9}, "quanta_between_branches_μC_per_cm2": {"b": 40.9}, "shifts_along_the_polarisation_Å": {"Te": 0.35, "Se1": 0.56, "Se2": -0.13, "Se3": -0.15}, "reference_band_gap_eV": 0.43, "reference_energy_above_the_crystal_meV_per_atom": 58.0, "reference_structure": {"space_group": "C2/m", "cell": {"a": 8.007, "b": 3.833, "c": 10.441, "beta": 92.33}, "sites": [["Te", "2a", 0, 0, 0], ["Se", "2c", 0, 0, 0.5], ["Se", "4i", 0.3877, 0, 0.1777], ["Se", "4i", 0.3972, 0, 0.658]]}}, "ground_state": {"method": "r²SCAN+rVV10", "program": "dft", "energy_above_hull_meV_per_atom": 1, "magnetic_order": "none"}, "notes_on_the_results": {"notes": ["The polarisation is given as this route's and not as the crystal's, since its atoms are all chalcogens, whose order alone may make it polar. The crystal's own distortion may give far less.", "The path has a gap at every point that was calculated.", "The remaining notes are on the crystal's structure and ground state.", "The crystal's relaxation began in space group P1 with 6 atoms in the primitive cell, and ended within 0.03 Å of the higher symmetry of space group C2."]}, "run_times": {"this_property": ["r²SCAN+rVV10 relaxation (6 atoms, 60 k-points, 14 steps): 91 s on 4 vCPUs (AMD EPYC).", "r²SCAN+rVV10 relaxation, 2 runs (6 atoms): 29 s (240 k-points, 9 steps) and 69 s (120 k-points, 8 steps) on 16 vCPUs.", "r²SCAN+rVV10 single point with band energies (6 atoms, 128 k-points, bands at 234 k-points): 12 s on 16 vCPUs (Intel Xeon).", "r²SCAN+rVV10 single point with band energies (6 atoms, 128 k-points, bands at 55 k-points): 12 s on 4 vCPUs (AMD EPYC).", "r²SCAN+rVV10 single point with Berry-phase polarisation, 6 runs (6 atoms, 484 k-points): 17 to 45 s each on 16 vCPUs, summing to 2.9 min.", "Together these used 83 vCPU-minutes."]}}